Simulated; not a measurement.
{"formula": "TlPb2InBr6", "space_group": "R3", "property": "orbital make-up of the electronic states", "method": {"name": "r²SCAN+rVV10, with Löwdin's projections of the states", "program": "our DFT code", "known_error": "In our tests on 61 crystals, our DFT code and VASP agreed within 0.05 eV on a centre and 1 point on a share nine times in ten, but another choice of orbitals often changes a share by 10 to 60% of itself, and typically moves a centre by 0.1 eV, or by 0.3 for an early metal's d and 0.7 for a metal's p."}, "notes": ["Our DFT code projects the states on free atoms' orbitals, made orthogonal by Löwdin's method, and our own script averages over energy, so counts and shares are approximate.", "A shell's centre is the mean energy of the middle 80% of its filled states, over all its element's atoms, and its marks are the means around their 10% and 90% points. Its count includes its share of the bonds, so a formally empty shell has one too.", "Energies are from the valence-band top, and states are counted down to −17 eV. A shell may have gaps between its marks, so its centre is a mean and needn't be a level. Weight in a distant band can pull a mark far out, and the centre too.", "The shares of the highest filled and the lowest empty state are means over any states that are degenerate with them. Those within 0.3 eV can differ, since a flatter band nearby can outweigh that state.", "The rest of the states lies in shells that aren't named, such as most elements' outer s, or in no orbital, as between the atoms.", "These states are calculated without spin–orbit coupling, which would split Br 4p, In 5p, Pb 6p and Tl 6p.", "The remaining notes are on the crystal's structure and ground state.", "Without spin–orbit coupling, the gap in r²SCAN+rVV10 of a halide of Tl or Pb is typically about 10% too narrow.", "With spin–orbit coupling a gap in r²SCAN+rVV10 is usually too narrow, so it needn't be nearer the real one than the gap without."], "caution": "The crystal's structure or ground state is in some doubt; see the notes after the results.", "structure": {"cell": {"a": 8.247, "c": 18.648}, "sites": [["Tl", "3a", 0, 0, 0], ["Pb", "3a", 0, 0, 0.23], ["Pb", "3a", 0, 0, 0.7293], ["In", "3a", 0, 0, 0.5012], ["Br", "9b", 0.0777, 0.7115, 0.7977], ["Br", "9b", 0.0768, 0.3732, 0.2939]], "relaxed_in": "r²SCAN+rVV10", "starting_structure": "a calculated one from the Alexandria database"}, "values": {"filled_shells": {"Tl 6s": {"electrons_per_atom": 2.0, "centre_eV": -3.88, "lower_mark_eV": -4.8, "upper_mark_eV": -0.9}, "Tl 6p": {"electrons_per_atom": 0.8, "centre_eV": null, "lower_mark_eV": null, "upper_mark_eV": -1.6}, "Pb 6s": {"electrons_per_atom": 2.0, "centre_eV": -6.89, "lower_mark_eV": -8.5, "upper_mark_eV": -1.1}, "Pb 6p": {"electrons_per_atom": 1.4, "centre_eV": null, "lower_mark_eV": null, "upper_mark_eV": -1.9}, "In 5s": {"electrons_per_atom": 2.0, "centre_eV": -2.1, "lower_mark_eV": -4.0, "upper_mark_eV": -0.2}, "In 5p": {"electrons_per_atom": 0.8, "centre_eV": null, "lower_mark_eV": null, "upper_mark_eV": -1.3}, "Br 4p": {"electrons_per_atom": 5.4, "centre_eV": -2.06, "lower_mark_eV": -3.7, "upper_mark_eV": -0.9}}, "shares_within_0.3_eV_of_the_valence_band_top_percent": {"Br 4p": 52, "In 5s": 43, "In 5p": 2, "Pb 6s": 1, "Pb 6p": 1, "the rest": 1}, "shares_within_0.3_eV_of_the_conduction_band_bottom_percent": {"Pb 6p": 64, "In 5p": 9, "Br 4p": 9, "Tl 6p": 7, "the rest": 11}, "shares_of_the_highest_filled_state_percent": {"Br 4p": 53, "In 5s": 43, "Pb 6s": 1, "In 5p": 1, "Tl 6p": 1, "the rest": 1}, "shares_of_the_lowest_empty_state_percent": {"Pb 6p": 75, "Br 4p": 7, "Tl 6p": 3, "In 5p": 3, "the rest": 11}}, "ground_state": {"method": "r²SCAN+rVV10", "program": "our DFT code", "energy_above_hull_meV_per_atom": 68, "magnetic_order": "none"}, "notes_on_the_results": {"notes": ["Part of Tl 6p lies far down, among the s bands, which pull its lower mark down to −14.5 eV, and can pull its centre too, which comes out at −4.21 eV, so neither is given as a value.", "Part of Pb 6p lies far down, among the s bands, which pull its lower mark down to −14.4 eV, and can pull its centre too, which comes out at −4.24 eV, so neither is given as a value.", "Part of In 5p lies far down, among the s bands, which pull its lower mark down to −14.4 eV, and can pull its centre too, which comes out at −4.01 eV, so neither is given as a value.", "The remaining notes are on the crystal's structure and ground state.", "The crystal's relaxation moved far from the starting structure."]}, "run_times": {"this_property": ["Our DFT code, r²SCAN+rVV10 single point with density of states (10 atoms, 4×4×4 k-mesh, 9×9×9 k-mesh for the density of states): 75 s on 16 vCPUs (Intel Xeon)."]}}